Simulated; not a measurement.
{"formula": "Al2Si2O5(OH)4", "space_group": "Cc", "property": "spin–orbit splittings at the band edges", "method": {"name": "r²SCAN with spin–orbit coupling", "program": "dft", "known_error": "In our tests on 11 semiconductors with no atom heavier than tellurium, r²SCAN's split-off energies were typically 5% under the measured ones (in Carrier and Wei, arXiv:cond-mat/0403409), while its gaps are usually too narrow, and its spin splittings have had only one test against measurement (Sakano et al., arXiv:1205.3005)."}, "notes": ["The bands, and so the gap, were made self-consistent with spin–orbit coupling, with no atom moved.", "Coordinates of k are in the reciprocal axes of the conventional cell.", "The remaining notes are on the crystal's structure and ground state.", "The gap in r²SCAN+rVV10 is typically 20 to 30% too narrow, by our tests."], "structure": {"cell": {"a": 5.14, "b": 8.928, "c": 14.252, "beta": 96.56}, "sites": [["Al", "4a", 0, 0.0846, 0], ["Al", "4a", 0.0053, 0.2503, 0.499], ["H", "4a", 0.1226, 0.2459, 0.8694], ["H", "4a", 0.1421, 0.0803, 0.3716], ["H", "4a", 0.1085, 0.4427, 0.3748], ["H", "4a", 0.4311, 0.1784, 0.574], ["Si", "4a", 0.4069, 0.1009, 0.1923], ["Si", "4a", 0.4194, 0.4296, 0.1932], ["O", "4a", 0.099, 0.0817, 0.4356], ["O", "4a", 0.1523, 0.4939, 0.2282], ["O", "4a", 0.1602, 0.0327, 0.2406], ["O", "4a", 0.173, 0.3913, 0.4317], ["O", "4a", 0.1742, 0.2262, 0.9353], ["O", "4a", 0.3374, 0.2719, 0.5755], ["O", "4a", 0.3422, 0.1108, 0.0799], ["O", "4a", 0.4114, 0.4209, 0.0805], ["O", "4a", 0.4651, 0.2642, 0.2402]], "relaxed_in": "r²SCAN+rVV10", "starting_structure": "a measured one from the Crystallography Open Database"}, "values": {"r²SCAN_gap_without_the_coupling_eV": 5.85, "r²SCAN_gap_with_the_coupling_eV": 5.85, "valence_top_at": "zone-boundary point k = (0.5, 0.5, −0.5)", "conduction_bottom_at": "Γ", "valence_spin_splitting_meV": 0, "valence_spin_splitting_coefficient_α_eV_Å": "under 0.05", "conduction_spin_splitting_meV": 0, "conduction_spin_splitting_coefficient_α_eV_Å": "under 0.05"}, "ground_state": {"method": "r²SCAN+rVV10", "program": "dft", "energy_above_hull_meV_per_atom": 10, "magnetic_order": "none"}, "notes_on_the_results": {"notes": ["Without the coupling, neither edge is a threefold level that lies clear of the other bands, so no split-off energy is given.", "Spins at the valence edge: the band's two branches lie within 1 meV of each other. Near the zone-boundary point k = (0.5, 0.5, −0.5) they have no splitting that is linear in k, or one with a coefficient under 0.05 eV Å. The fit gives about 0.009, which is too small to be resolved here.", "Spins at the conduction edge: the band's two branches lie within 1 meV of each other. Near Γ they have no splitting that is linear in k, or one with a coefficient under 0.05 eV Å."]}, "run_times": {"this_property": ["r²SCAN single point (34 atoms, 30 k-points): 20 s on 4 vCPUs (AMD EPYC).", "r²SCAN single point (34 atoms, 120 k-points): 14 s on 16 vCPUs (AMD EPYC).", "r²SCAN single point with band energies, 2 runs (34 atoms, 30 k-points): 18 s (bands at 35 k-points) and 21 s (bands at 79 k-points) on 16 vCPUs (AMD EPYC).", "r²SCAN+SOC single point with band energies (34 atoms, 30 k-points, with a search for the band edges over many further k-points): 77 s on 16 vCPUs (AMD EPYC).", "Together these used 36 vCPU-minutes."]}}